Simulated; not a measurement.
{"series": "A free film of a compound in the phase non-polar orthorhombic (Pbcn) with (100) faces, 6 layers of cations thick, at its crystal's own lattice, with 1 × (O replaced by NH) on each face of the cell", "what_changes": "the compound", "about": "These values are gathered from the members' own records, and the series may have further members that aren't given here. A pair of members is compared in the methods that have both. The methods disagree on it if two put it in opposite orders, each by more than any stated margin, and it's otherwise too close to tell if one is within that margin. Signs are counted likewise. A percentage is null where the mean size is within the margin. Agreement between methods doesn't show that they're right.", "quantities": [{"quantity": "the mean surface energy of its two faces, against free NH3 and H2O at 0 K, in J/m²", "methods_and_checks": ["Single points, in VASP unless another code is named, on r²SCAN+rVV10 structures that the learned potential PET-MAD searched, at 0 K with static nuclei. One-shot HSE06 is HSE06's energy and levels on r²SCAN+rVV10's orbitals, without self-consistency. It hasn't been checked against measurements. A search with twice the effort, from another seed, found a lower form, by over 0.02 J/m², in 3 of 34 films with an ending or moved ions that keep their phase. The largest gain was 0.09 J/m², or 8% of their mean surface energy. The records give the forms so found, but a film with no such start may have missed as much."], "members": [{"member": "HfO2", "note": "A film that we count as having left this phase is 0.13 J/m² lower in r²SCAN+rVV10. Any faces with which it leaves its phase are passed over, so its faces needn't be those that it has at other thicknesses. The bare film that its change counts from is only metastable, 0.37 J/m² over one that has left the phase, in r²SCAN+rVV10.", "r²SCAN+rVV10": 3.054, "r²SCAN": 2.85, "PBEsol": 2.574, "LDA": 2.839, "one-shot HSE06": 2.645, "HSE06": 2.637}, {"member": "ZrO2", "note": "A film that we count as having left this phase is 0.42 J/m² lower in r²SCAN+rVV10. ZrO2's free Pbcn crystal isn't quite a minimum in r²SCAN+rVV10. Any faces with which it leaves its phase are passed over, so its faces needn't be those that it has at other thicknesses. The bare film that its change counts from is only metastable, 0.59 J/m² over one that has left the phase, in r²SCAN+rVV10.", "r²SCAN+rVV10": 2.745, "r²SCAN": 2.558, "PBEsol": 2.33, "LDA": 2.592, "one-shot HSE06": 2.426, "HSE06": 2.419}, {"member": "Hf0.5Zr0.5O2", "note": "A film that we count as having left this phase is 0.20 J/m² lower in r²SCAN+rVV10. Any faces with which it leaves its phase are passed over, so its faces needn't be those that it has at other thicknesses. The bare film that its change counts from is only metastable, 0.41 J/m² over one that has left the phase, in r²SCAN+rVV10.", "r²SCAN+rVV10": 2.862, "r²SCAN": 2.665, "PBEsol": 2.424, "LDA": 2.685, "one-shot HSE06": 2.499, "HSE06": 2.49}], "agreement": {"margin": 0.02, "all methods": {"on_each_member's_sign": {"agree": 3, "disagree": 0}, "on_each_pair's_order": {"agree": 3, "disagree": 0}}, "r²SCAN against r²SCAN+rVV10": {"on_each_member's_sign": {"agree": 3, "disagree": 0}, "on_each_pair's_order": {"agree": 3, "disagree": 0}, "mean_difference": -0.196, "mean_absolute_difference_as_percent_of_the_mean_size": 6.8, "mean_absolute_difference_in_changes_between_members_as_percent_of_their_mean_size": 5.5}, "PBEsol against r²SCAN+rVV10": {"on_each_member's_sign": {"agree": 3, "disagree": 0}, "on_each_pair's_order": {"agree": 3, "disagree": 0}, "mean_difference": -0.444, "mean_absolute_difference_as_percent_of_the_mean_size": 15.4, "mean_absolute_difference_in_changes_between_members_as_percent_of_their_mean_size": 21.0}, "LDA against r²SCAN+rVV10": {"on_each_member's_sign": {"agree": 3, "disagree": 0}, "on_each_pair's_order": {"agree": 3, "disagree": 0}, "mean_difference": -0.182, "mean_absolute_difference_as_percent_of_the_mean_size": 6.3, "mean_absolute_difference_in_changes_between_members_as_percent_of_their_mean_size": 20.1}, "one-shot HSE06 against r²SCAN+rVV10": {"on_each_member's_sign": {"agree": 3, "disagree": 0}, "on_each_pair's_order": {"agree": 3, "disagree": 0}, "mean_difference": -0.364, "mean_absolute_difference_as_percent_of_the_mean_size": 12.6, "mean_absolute_difference_in_changes_between_members_as_percent_of_their_mean_size": 29.1}, "HSE06 against r²SCAN+rVV10": {"on_each_member's_sign": {"agree": 3, "disagree": 0}, "on_each_pair's_order": {"agree": 3, "disagree": 0}, "mean_difference": -0.372, "mean_absolute_difference_as_percent_of_the_mean_size": 12.9, "mean_absolute_difference_in_changes_between_members_as_percent_of_their_mean_size": 29.4}}}, {"quantity": "the film's energy over the compound's usual crystal, against free NH3 and H2O at 0 K, in meV per cation", "methods_and_checks": ["Single points, in VASP unless another code is named, on r²SCAN+rVV10 structures that the learned potential PET-MAD searched, at 0 K with static nuclei. One-shot HSE06 is HSE06's energy and levels on r²SCAN+rVV10's orbitals, without self-consistency. It hasn't been checked against measurements. A search with twice the effort, from another seed, found a lower form, by over 0.02 J/m², in 3 of 34 films with an ending or moved ions that keep their phase. The largest gain was 0.09 J/m², or 8% of their mean surface energy. The records give the forms so found, but a film with no such start may have missed as much."], "members": [{"member": "HfO2", "note": "A film that we count as having left this phase is 0.13 J/m² lower in r²SCAN+rVV10. Any faces with which it leaves its phase are passed over, so its faces needn't be those that it has at other thicknesses. The bare film that its change counts from is only metastable, 0.37 J/m² over one that has left the phase, in r²SCAN+rVV10.", "r²SCAN+rVV10": 1064.3, "r²SCAN": 973.5, "PBEsol": 928.7, "LDA": 1062.1, "one-shot HSE06": 882.8, "HSE06": 880.5}, {"member": "ZrO2", "note": "A film that we count as having left this phase is 0.42 J/m² lower in r²SCAN+rVV10. ZrO2's free Pbcn crystal isn't quite a minimum in r²SCAN+rVV10. Any faces with which it leaves its phase are passed over, so its faces needn't be those that it has at other thicknesses. The bare film that its change counts from is only metastable, 0.59 J/m² over one that has left the phase, in r²SCAN+rVV10.", "r²SCAN+rVV10": 973.5, "r²SCAN": 900.3, "PBEsol": 865.0, "LDA": 983.0, "one-shot HSE06": 843.0, "HSE06": 844.4}, {"member": "Hf0.5Zr0.5O2", "note": "A film that we count as having left this phase is 0.20 J/m² lower in r²SCAN+rVV10. Any faces with which it leaves its phase are passed over, so its faces needn't be those that it has at other thicknesses. The bare film that its change counts from is only metastable, 0.41 J/m² over one that has left the phase, in r²SCAN+rVV10.", "r²SCAN+rVV10": 1015.0, "r²SCAN": 929.8, "PBEsol": 894.1, "LDA": 1023.0, "one-shot HSE06": 853.1, "HSE06": 852.5}], "agreement": {"margin": 3.0, "all methods": {"on_each_member's_sign": {"agree": 3, "disagree": 0}, "on_each_pair's_order": {"agree": 3, "disagree": 0}}, "r²SCAN against r²SCAN+rVV10": {"on_each_member's_sign": {"agree": 3, "disagree": 0}, "on_each_pair's_order": {"agree": 3, "disagree": 0}, "mean_difference": -83.1, "mean_absolute_difference_as_percent_of_the_mean_size": 8.2, "mean_absolute_difference_in_changes_between_members_as_percent_of_their_mean_size": 19.4}, "PBEsol against r²SCAN+rVV10": {"on_each_member's_sign": {"agree": 3, "disagree": 0}, "on_each_pair's_order": {"agree": 3, "disagree": 0}, "mean_difference": -122.0, "mean_absolute_difference_as_percent_of_the_mean_size": 12.0, "mean_absolute_difference_in_changes_between_members_as_percent_of_their_mean_size": 29.8}, "LDA against r²SCAN+rVV10": {"on_each_member's_sign": {"agree": 3, "disagree": 0}, "on_each_pair's_order": {"agree": 3, "disagree": 0}, "mean_difference": 5.1, "mean_absolute_difference_as_percent_of_the_mean_size": 0.6, "mean_absolute_difference_in_changes_between_members_as_percent_of_their_mean_size": 12.9}, "one-shot HSE06 against r²SCAN+rVV10": {"on_each_member's_sign": {"agree": 3, "disagree": 0}, "on_each_pair's_order": {"agree": 3, "disagree": 0}, "mean_difference": -158.0, "mean_absolute_difference_as_percent_of_the_mean_size": 15.5, "mean_absolute_difference_in_changes_between_members_as_percent_of_their_mean_size": 56.2}, "HSE06 against r²SCAN+rVV10": {"on_each_member's_sign": {"agree": 3, "disagree": 0}, "on_each_pair's_order": {"agree": 3, "disagree": 0}, "mean_difference": -158.0, "mean_absolute_difference_as_percent_of_the_mean_size": 15.6, "mean_absolute_difference_in_changes_between_members_as_percent_of_their_mean_size": 60.2}}}, {"quantity": "the film's gap, in eV", "methods_and_checks": ["Single points, in VASP unless another code is named, on r²SCAN+rVV10 structures that the learned potential PET-MAD searched, at 0 K with static nuclei. One-shot HSE06 is HSE06's energy and levels on r²SCAN+rVV10's orbitals, without self-consistency. The crystals' ionisation energies in HSE06, one-shot or self-consistent, against 9 from photoemission on oxides and GaN: 7% off on average (our mark is 10%), and 3 are too large in size; the changes between them are 71% off (mark 50%), and 24 of 27 go the right way. This missed our marks. A search with twice the effort, from another seed, found a lower form, by over 0.02 J/m², in 3 of 34 films with an ending or moved ions that keep their phase. The largest gain was 0.09 J/m², or 8% of their mean surface energy. The records give the forms so found, but a film with no such start may have missed as much. With hydrogen on the faces, the levels depend on which of several nearly tied arrangements is lowest. In 33 of our first 94 watered films with several forms, those within 0.1 eV of each other differed by over 0.5 eV in the vacuum's step, and by up to 1.9 eV, or 30% of an ionisation energy. One-shot gaps are wider than self-consistent ones by 10% in TiO2, 32% in CeO2, and within 5% of them in our other compounds that had both."], "members": [{"member": "HfO2", "note": "A film that we count as having left this phase is 0.13 J/m² lower in r²SCAN+rVV10. Any faces with which it leaves its phase are passed over, so its faces needn't be those that it has at other thicknesses. The bare film that its change counts from is only metastable, 0.37 J/m² over one that has left the phase, in r²SCAN+rVV10.", "r²SCAN+rVV10": 4.21, "one-shot HSE06": 5.27, "HSE06": 5.18}, {"member": "ZrO2", "note": "A film that we count as having left this phase is 0.42 J/m² lower in r²SCAN+rVV10. ZrO2's free Pbcn crystal isn't quite a minimum in r²SCAN+rVV10. Any faces with which it leaves its phase are passed over, so its faces needn't be those that it has at other thicknesses. The bare film that its change counts from is only metastable, 0.59 J/m² over one that has left the phase, in r²SCAN+rVV10.", "r²SCAN+rVV10": 3.6, "one-shot HSE06": 4.61, "HSE06": 4.55}, {"member": "Hf0.5Zr0.5O2", "note": "A film that we count as having left this phase is 0.20 J/m² lower in r²SCAN+rVV10. Any faces with which it leaves its phase are passed over, so its faces needn't be those that it has at other thicknesses. The bare film that its change counts from is only metastable, 0.41 J/m² over one that has left the phase, in r²SCAN+rVV10.", "r²SCAN+rVV10": 3.91, "one-shot HSE06": 4.95, "HSE06": 4.88}], "agreement": {"margin": 0.05, "all methods": {"on_each_member's_sign": {"agree": 3, "disagree": 0}, "on_each_pair's_order": {"agree": 3, "disagree": 0}}, "one-shot HSE06 against r²SCAN+rVV10": {"on_each_member's_sign": {"agree": 3, "disagree": 0}, "on_each_pair's_order": {"agree": 3, "disagree": 0}, "mean_difference": 1.04, "mean_absolute_difference_as_percent_of_the_mean_size": 26.5, "mean_absolute_difference_in_changes_between_members_as_percent_of_their_mean_size": 8.2}, "HSE06 against r²SCAN+rVV10": {"on_each_member's_sign": {"agree": 3, "disagree": 0}, "on_each_pair's_order": {"agree": 3, "disagree": 0}, "mean_difference": 0.963, "mean_absolute_difference_as_percent_of_the_mean_size": 24.7, "mean_absolute_difference_in_changes_between_members_as_percent_of_their_mean_size": 3.3}}}, {"quantity": "the crystal's ionisation energy through the film's faces, as their mean, in eV", "methods_and_checks": ["Single points, in VASP unless another code is named, on r²SCAN+rVV10 structures that the learned potential PET-MAD searched, at 0 K with static nuclei. One-shot HSE06 is HSE06's energy and levels on r²SCAN+rVV10's orbitals, without self-consistency. The crystals' ionisation energies in HSE06, one-shot or self-consistent, against 9 from photoemission on oxides and GaN: 7% off on average (our mark is 10%), and 3 are too large in size; the changes between them are 71% off (mark 50%), and 24 of 27 go the right way. This missed our marks. A search with twice the effort, from another seed, found a lower form, by over 0.02 J/m², in 3 of 34 films with an ending or moved ions that keep their phase. The largest gain was 0.09 J/m², or 8% of their mean surface energy. The records give the forms so found, but a film with no such start may have missed as much. With hydrogen on the faces, the levels depend on which of several nearly tied arrangements is lowest. In 33 of our first 94 watered films with several forms, those within 0.1 eV of each other differed by over 0.5 eV in the vacuum's step, and by up to 1.9 eV, or 30% of an ionisation energy. One-shot gaps are wider than self-consistent ones by 10% in TiO2, 32% in CeO2, and within 5% of them in our other compounds that had both."], "members": [{"member": "HfO2", "note": "A film that we count as having left this phase is 0.13 J/m² lower in r²SCAN+rVV10. Any faces with which it leaves its phase are passed over, so its faces needn't be those that it has at other thicknesses. The bare film that its change counts from is only metastable, 0.37 J/m² over one that has left the phase, in r²SCAN+rVV10.", "r²SCAN+rVV10": 6.92, "one-shot HSE06": 7.66, "HSE06": 7.67}, {"member": "ZrO2", "note": "A film that we count as having left this phase is 0.42 J/m² lower in r²SCAN+rVV10. ZrO2's free Pbcn crystal isn't quite a minimum in r²SCAN+rVV10. Any faces with which it leaves its phase are passed over, so its faces needn't be those that it has at other thicknesses. The bare film that its change counts from is only metastable, 0.59 J/m² over one that has left the phase, in r²SCAN+rVV10.", "r²SCAN+rVV10": 6.71, "one-shot HSE06": 7.47, "HSE06": 7.47}, {"member": "Hf0.5Zr0.5O2", "note": "A film that we count as having left this phase is 0.20 J/m² lower in r²SCAN+rVV10. Any faces with which it leaves its phase are passed over, so its faces needn't be those that it has at other thicknesses. The bare film that its change counts from is only metastable, 0.41 J/m² over one that has left the phase, in r²SCAN+rVV10.", "r²SCAN+rVV10": 6.8, "one-shot HSE06": 7.55, "HSE06": 7.55}], "agreement": {"margin": 0.05, "all methods": {"on_each_member's_sign": {"agree": 3, "disagree": 0}, "on_each_pair's_order": {"agree": 3, "disagree": 0}}, "one-shot HSE06 against r²SCAN+rVV10": {"on_each_member's_sign": {"agree": 3, "disagree": 0}, "on_each_pair's_order": {"agree": 3, "disagree": 0}, "mean_difference": 0.75, "mean_absolute_difference_as_percent_of_the_mean_size": 11.0, "mean_absolute_difference_in_changes_between_members_as_percent_of_their_mean_size": 9.5}, "HSE06 against r²SCAN+rVV10": {"on_each_member's_sign": {"agree": 3, "disagree": 0}, "on_each_pair's_order": {"agree": 3, "disagree": 0}, "mean_difference": 0.753, "mean_absolute_difference_as_percent_of_the_mean_size": 11.1, "mean_absolute_difference_in_changes_between_members_as_percent_of_their_mean_size": 4.8}}}, {"quantity": "the energy of the change from the bare film, against free NH3 and H2O at 0 K, in eV for each (O replaced by NH)", "methods_and_checks": ["Single points, in VASP unless another code is named, on r²SCAN+rVV10 structures that the learned potential PET-MAD searched, at 0 K with static nuclei. One-shot HSE06 is HSE06's energy and levels on r²SCAN+rVV10's orbitals, without self-consistency. It hasn't been checked against measurements. A search with twice the effort, from another seed, found a lower form, by over 0.02 J/m², in 3 of 34 films with an ending or moved ions that keep their phase. The largest gain was 0.09 J/m², or 8% of their mean surface energy. The records give the forms so found, but a film with no such start may have missed as much."], "members": [{"member": "HfO2", "note": "A film that we count as having left this phase is 0.13 J/m² lower in r²SCAN+rVV10. Any faces with which it leaves its phase are passed over, so its faces needn't be those that it has at other thicknesses. The bare film that its change counts from is only metastable, 0.37 J/m² over one that has left the phase, in r²SCAN+rVV10.", "r²SCAN+rVV10": 1.312, "r²SCAN": 1.362, "PBEsol": 1.193, "LDA": 1.323, "one-shot HSE06": 1.292, "HSE06": 1.292}, {"member": "ZrO2", "note": "A film that we count as having left this phase is 0.42 J/m² lower in r²SCAN+rVV10. ZrO2's free Pbcn crystal isn't quite a minimum in r²SCAN+rVV10. Any faces with which it leaves its phase are passed over, so its faces needn't be those that it has at other thicknesses. The bare film that its change counts from is only metastable, 0.59 J/m² over one that has left the phase, in r²SCAN+rVV10.", "r²SCAN+rVV10": 0.875, "r²SCAN": 0.922, "PBEsol": 0.801, "LDA": 0.832, "one-shot HSE06": 0.749, "HSE06": 0.758}, {"member": "Hf0.5Zr0.5O2", "note": "A film that we count as having left this phase is 0.20 J/m² lower in r²SCAN+rVV10. Any faces with which it leaves its phase are passed over, so its faces needn't be those that it has at other thicknesses. The bare film that its change counts from is only metastable, 0.41 J/m² over one that has left the phase, in r²SCAN+rVV10.", "r²SCAN+rVV10": 1.119, "r²SCAN": 1.167, "PBEsol": 1.047, "LDA": 1.16, "one-shot HSE06": 1.133, "HSE06": 1.129}], "agreement": {"margin": 0.03, "all methods": {"on_each_member's_sign": {"agree": 3, "disagree": 0}, "on_each_pair's_order": {"agree": 3, "disagree": 0}}, "r²SCAN against r²SCAN+rVV10": {"on_each_member's_sign": {"agree": 3, "disagree": 0}, "on_each_pair's_order": {"agree": 3, "disagree": 0}, "mean_difference": 0.0483, "mean_absolute_difference_as_percent_of_the_mean_size": 4.4, "mean_absolute_difference_in_changes_between_members_as_percent_of_their_mean_size": 0.7}, "PBEsol against r²SCAN+rVV10": {"on_each_member's_sign": {"agree": 3, "disagree": 0}, "on_each_pair's_order": {"agree": 3, "disagree": 0}, "mean_difference": -0.0883, "mean_absolute_difference_as_percent_of_the_mean_size": 8.0, "mean_absolute_difference_in_changes_between_members_as_percent_of_their_mean_size": 10.8}, "LDA against r²SCAN+rVV10": {"on_each_member's_sign": {"agree": 3, "disagree": 0}, "on_each_pair's_order": {"agree": 3, "disagree": 0}, "mean_difference": 0.003, "mean_absolute_difference_as_percent_of_the_mean_size": 2.9, "mean_absolute_difference_in_changes_between_members_as_percent_of_their_mean_size": 19.2}, "one-shot HSE06 against r²SCAN+rVV10": {"on_each_member's_sign": {"agree": 3, "disagree": 0}, "on_each_pair's_order": {"agree": 3, "disagree": 0}, "mean_difference": -0.044, "mean_absolute_difference_as_percent_of_the_mean_size": 4.8, "mean_absolute_difference_in_changes_between_members_as_percent_of_their_mean_size": 32.0}, "HSE06 against r²SCAN+rVV10": {"on_each_member's_sign": {"agree": 3, "disagree": 0}, "on_each_pair's_order": {"agree": 3, "disagree": 0}, "mean_difference": -0.0423, "mean_absolute_difference_as_percent_of_the_mean_size": 4.4, "mean_absolute_difference_in_changes_between_members_as_percent_of_their_mean_size": 29.1}}}, {"quantity": "the mean surface stress, in N/m", "methods_and_checks": ["Single points, in VASP unless another code is named, on r²SCAN+rVV10 structures that the learned potential PET-MAD searched, at 0 K with static nuclei. One-shot HSE06 is HSE06's energy and levels on r²SCAN+rVV10's orbitals, without self-consistency. It hasn't been checked against measurements. A search with twice the effort, from another seed, found a lower form, by over 0.02 J/m², in 3 of 34 films with an ending or moved ions that keep their phase. The largest gain was 0.09 J/m², or 8% of their mean surface energy. The records give the forms so found, but a film with no such start may have missed as much."], "members": [{"member": "HfO2", "note": "A film that we count as having left this phase is 0.13 J/m² lower in r²SCAN+rVV10. Any faces with which it leaves its phase are passed over, so its faces needn't be those that it has at other thicknesses. The bare film that its change counts from is only metastable, 0.37 J/m² over one that has left the phase, in r²SCAN+rVV10.", "r²SCAN+rVV10": 3.5}, {"member": "ZrO2", "note": "A film that we count as having left this phase is 0.42 J/m² lower in r²SCAN+rVV10. ZrO2's free Pbcn crystal isn't quite a minimum in r²SCAN+rVV10. Any faces with which it leaves its phase are passed over, so its faces needn't be those that it has at other thicknesses. The bare film that its change counts from is only metastable, 0.59 J/m² over one that has left the phase, in r²SCAN+rVV10.", "r²SCAN+rVV10": 4.19}, {"member": "Hf0.5Zr0.5O2", "note": "A film that we count as having left this phase is 0.20 J/m² lower in r²SCAN+rVV10. Any faces with which it leaves its phase are passed over, so its faces needn't be those that it has at other thicknesses. The bare film that its change counts from is only metastable, 0.41 J/m² over one that has left the phase, in r²SCAN+rVV10.", "r²SCAN+rVV10": 3.4}]}]}